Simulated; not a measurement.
{"formula": "Ag2SeO3", "space_group": "P2_1/c", "property": "Seebeck coefficient against doping and temperature", "of": {"carriers": "electrons"}, "method": {"name": "Boltzmann equation at a constant relaxation time, on HSE06's bands with spin–orbit coupling, as our own script fitted them to its levels and r²SCAN's", "program": "The DFT code and BoltzTraP2 26.3.1", "known_error": "In our only tests with gaps over 1 eV in r²SCAN, on three oxides and TiCoSb, whose gaps reach 2.2 eV, it fell short of all 14 measured coefficients, typically by a third. Our checks add no k-points between the lines that a note describes, so a value can occasionally be off by several times what they show, above all where many bands cross near an edge, as in a supercell."}, "notes": ["Each mass is that of one parabolic band with as many electrons and the same conductivity or Seebeck coefficient.", "The values without an axis are for grains of all orientations side by side. In so low a symmetry the axes are the conductivity's principal ones, which are found anew at each doping and temperature.", "While one sign of carrier conducts, the coefficient depends on how the relaxation time changes with energy, and not on its length. The second set of values has scattering in proportion to the density of states, which in doped crystals missed measurements by more, nearly always falling short, and sometimes had the wrong sign.", "The highest power factor is sought among the dopings of 10¹⁷ to 10²¹ per cm³ that give the coefficient the carriers' own sign, and leave the Fermi level within 0.5 eV of the gap.", "Doping only moves the Fermi level in the static crystal's bands, which is crude at 10²¹ per cm³. Phonon drag and polarons are left out, and whether the crystal can be so doped or so heated isn't calculated.", "The remaining notes are on the crystal's structure and ground state.", "r²SCAN puts Cu's and Ag's filled d levels too high, so such a compound's gap is typically 0.8 to 1.5 eV too narrow, and can close."], "values": {"net_doping_per_cm3": [1e+18, 1e+19, 1e+20, 1e+21], "seebeck_coefficient_microvolt_per_K": {"300 K": [-485, -290, -117, -28], "600 K": [-576, -378, -190, -55], "900 K": [-629, -431, -238, -79]}, "seebeck_coefficient_with_scattering_by_density_of_states_microvolt_per_K": {"300 K": [-440, -246, -84, -11], "600 K": [-528, -331, -147, -26], "900 K": [-578, -381, -190, -40]}, "seebeck_coefficient_by_axis_microvolt_per_K": {"best conducting": {"300 K": [-484, -288, -116, null], "600 K": [-573, -376, -188, -58], "900 K": [-625, -427, -234, -85]}, "second": {"300 K": [-486, -291, -118, null], "600 K": [-577, -380, -192, null], "900 K": [-631, -433, -240, null]}, "third": {"300 K": [-485, -290, -117, -31], "600 K": [-577, -380, -192, -57], "900 K": [-631, -433, -241, -79]}}, "conductivity_over_relaxation_time_1e18_per_ohm_m_s": {"300 K": [0.03, 0.3, 2.9, 26], "600 K": [0.029, 0.29, 2.9, 25], "900 K": [0.028, 0.28, 2.8, 24]}, "conductivity_over_relaxation_time_by_axis_1e18_per_ohm_m_s": {"best conducting": {"300 K": [0.035, 0.35, 3.4, 29], "600 K": [0.034, 0.34, 3.3, 29], "900 K": [0.032, 0.32, 3.2, 28]}, "second": {"300 K": [0.033, 0.33, 3.2, null], "600 K": [0.032, 0.32, 3.2, null], "900 K": [0.031, 0.31, 3.1, null]}, "third": {"300 K": [0.022, 0.22, 2.2, 20], "600 K": [0.021, 0.21, 2.1, 19], "900 K": [0.021, 0.21, 2.1, 19]}}, "fermi_level_above_the_conduction_band_bottom_eV": {"300 K": [-0.08, -0.02, 0.08, 0.36], "600 K": [-0.22, -0.09, 0.05, 0.35], "900 K": [-0.37, -0.19, 0.0, 0.34]}, "conductivity_mass_in_electron_masses": {"300 K": [0.94, 0.94, 0.96, 1.1], "600 K": [0.97, 0.97, 0.98, 1.1], "900 K": [1.0, 1.0, 1.0, 1.2]}, "seebeck_mass_in_electron_masses": {"300 K": [0.94, 0.94, 0.94, 0.92], "600 K": [0.95, 0.95, 0.95, 0.93], "900 K": [0.95, 0.95, 0.95, 0.91]}, "highest_power_factor_over_relaxation_time_1e10_W_per_m_K2_s": {"300 K": 4.1, "600 K": 11, "900 K": 19}, "doping_at_that_power_factor_per_cm3": {"300 K": 8e+19, "600 K": 2e+20, "900 K": 4e+20}, "seebeck_coefficient_at_that_power_factor_microvolt_per_K": {"300 K": -134, "600 K": -134, "900 K": -143}, "gap_of_these_bands_eV": 3.32}, "structure": {"cell": {"a": 4.821, "b": 10.358, "c": 6.986, "beta": 89.7}, "sites": [["Ag", "4e", 0.2293, 0.0848, 0.1271], ["Ag", "4e", 0.2217, 0.7492, 0.0965], ["Se", "4e", 0.2515, 0.0924, 0.6578], ["O", "4e", 0.1034, 0.6064, 0.8557], ["O", "4e", 0.2739, 0.5347, 0.313], ["O", "4e", 0.3124, 0.2186, 0.812]], "relaxed_in": "r²SCAN", "starting_structure": "a calculated one from the Materials Project"}, "ground_state": {"method": "r²SCAN", "program": "dft", "energy_above_hull_meV_per_atom": 0, "magnetic_order": "none"}, "notes_on_the_results": {"notes": ["The bands are r²SCAN's, corrected by a fit to HSE06's own levels at 37 k-points. Near the edges the fit misses a point that is left out of it by about 4 meV, on average.", "The bands have a gap of 3.32 eV, against a gap of 2.19 eV in r²SCAN with spin–orbit coupling.", "Within 0.3 eV of their bottom, the conduction bands have minima at Γ (one valley).", "The sums count the calculated bands' states within 1.2 eV of the band edges, with BoltzTraP2's limit on the Fermi function's argument (fd._FD_XMAX) set to 60. For the second set, our script finds the mean squared velocity at each energy in bins of 0.005 meV, on up to eight randomly shifted k-meshes.", "BoltzTraP2 interpolated the bands from 399 k-points that symmetry leaves distinct, and misses further points near the edges by about 1 meV. The crystal's lattice planes lie up to 10.4 Å apart, so each k-point near a band edge was put on a line of 12 across the zone, at right angles to those planes. As a check, the sums were repeated with lines of half as many, and with a Fourier series that is smoother from one line to the next, each time with other random shifts. That changes the given tables of Seebeck coefficients and conductivities by 4% or less, with a coefficient's size taken as at least 86 μV/K and at most 500. Any that it changes by over 5%, or doesn't give, is null, as is an axis's coefficient wherever its conductivity is. So is any mass or power factor that rests on one, or itself changes by over 10%, or whose best doping isn't settled."]}, "run_times": {"this_property": ["r²SCAN+SOC single point with band energies, 6 runs (24 atoms, 36 k-points): from 30 s (bands at 9 k-points) to 56 s (bands at 45 k-points) on 16 vCPUs (AMD EPYC), summing to 4.8 min.", "Gaussian-process model of a hybrid's correction to the bands, 3 runs: 1 s each on 4 vCPUs (AMD EPYC), summing to 3 s.", "HSE06+SOC single point with band energies, 5 runs (24 atoms, 12 k-points, bands at 6 k-points, light settings): 98 s to 2.0 min each on 32 vCPUs (AMD EPYC), summing to 8.7 min.", "r²SCAN+SOC single point with band energies, 5 runs (24 atoms, 36 k-points, bands at 52 k-points): 56 s to 2.1 min each on 16 vCPUs (Intel Xeon), summing to 8.1 min.", "BoltzTraP2, band interpolation and Boltzmann transport, 3 runs (24 atoms, 19 bands): from 16 s (204 irreducible k-points) to 25 s (399 irreducible k-points) on 4 vCPUs (AMD EPYC), summing to 60 s.", "BoltzTraP2, band interpolation and search for valleys (24 atoms, 19 bands, 145 irreducible k-points): 2 s on 4 vCPUs (AMD EPYC).", "Together these used 8.1 vCPU-hours."]}}